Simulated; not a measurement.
{"formula": "ZnS", "space_group": "P3m1", "property": "orbital make-up of the electronic states", "method": {"name": "r²SCAN, with Löwdin's projections of the states", "program": "our DFT code", "known_error": "In our tests on 61 crystals, our DFT code and VASP agreed within 0.05 eV on a centre and 1 point on a share nine times in ten, but another choice of orbitals often changes a share by 10 to 60% of itself, and typically moves a centre by 0.1 eV, or by 0.3 for an early metal's d and 0.7 for a metal's p."}, "notes": ["Our DFT code projects the states on free atoms' orbitals, made orthogonal by Löwdin's method, and our own script averages over energy, so counts and shares are approximate.", "A shell's centre is the mean energy of the middle 80% of its filled states, over all its element's atoms, and its marks are the means around their 10% and 90% points. Its count includes its share of the bonds, so a formally empty shell has one too.", "In our tests against measurement (in arXiv:1505.05245 and arXiv:2007.11150), r²SCAN put the d states of Zn and Cd 1.6 to 3.2 eV too high.", "Energies are from the valence-band top, and states are counted down to −17 eV. A shell may have gaps between its marks, so its centre is a mean and needn't be a level. Weight in a distant band can pull a mark far out, and the centre too.", "The shares of the highest filled and the lowest empty state are means over any states that are degenerate with them. Those within 0.3 eV can differ, since a flatter band nearby can outweigh that state.", "The remaining notes are on the crystal's structure and ground state.", "The gap in r²SCAN is typically 20 to 30% too narrow, by our tests."], "caution": "Some of these results are doubtful; see the notes after them.", "structure": {"cell": {"a": 3.81, "c": 56.043}, "sites": [["Zn", "1a", 0, 0, 0], ["Zn", "1a", 0, 0, 0.1112], ["Zn", "1a", 0, 0, 0.2778], ["Zn", "1a", 0, 0, 0.389], ["Zn", "1a", 0, 0, 0.5555], ["Zn", "1a", 0, 0, 0.6667], ["Zn", "1a", 0, 0, 0.8334], ["Zn", "1b", "1/3", "2/3", 0.0556], ["Zn", "1b", "1/3", "2/3", 0.2222], ["Zn", "1b", "1/3", "2/3", 0.4445], ["Zn", "1b", "1/3", "2/3", 0.6111], ["Zn", "1b", "1/3", "2/3", 0.7778], ["Zn", "1b", "1/3", "2/3", 0.889], ["Zn", "1c", "2/3", "1/3", 0.1667], ["Zn", "1c", "2/3", "1/3", 0.3334], ["Zn", "1c", "2/3", "1/3", 0.5], ["Zn", "1c", "2/3", "1/3", 0.7222], ["Zn", "1c", "2/3", "1/3", 0.9445], ["S", "1a", 0, 0, 0.0416], ["S", "1a", 0, 0, 0.1528], ["S", "1a", 0, 0, 0.3194], ["S", "1a", 0, 0, 0.4306], ["S", "1a", 0, 0, 0.5972], ["S", "1a", 0, 0, 0.7084], ["S", "1a", 0, 0, 0.8751], ["S", "1b", "1/3", "2/3", 0.0973], ["S", "1b", "1/3", "2/3", 0.2639], ["S", "1b", "1/3", "2/3", 0.4861], ["S", "1b", "1/3", "2/3", 0.6528], ["S", "1b", "1/3", "2/3", 0.8194], ["S", "1b", "1/3", "2/3", 0.9306], ["S", "1c", "2/3", "1/3", 0.2084], ["S", "1c", "2/3", "1/3", 0.3751], ["S", "1c", "2/3", "1/3", 0.5416], ["S", "1c", "2/3", "1/3", 0.7639], ["S", "1c", "2/3", "1/3", 0.9861]], "relaxed_in": "r²SCAN", "starting_structure": "a calculated one from the Materials Project"}, "values": {"filled_shells": {"Zn 3d": {"electrons_per_atom": 10.0, "centre_eV": -6.13, "lower_mark_eV": -6.5, "upper_mark_eV": -5.2}, "S 3p": {"electrons_per_atom": 5.2, "centre_eV": -2.62, "lower_mark_eV": -5.8, "upper_mark_eV": -0.8}}, "shares_within_0.3_eV_of_the_valence_band_top_percent": {"S 3p": 88, "Zn 3d": 10, "the rest": 2}, "shares_within_0.3_eV_of_the_conduction_band_bottom_percent": {"S 3p": 5, "the rest": 95}, "shares_of_the_highest_filled_state_percent": {"S 3p": 89, "Zn 3d": 10, "the rest": 1}, "shares_of_the_lowest_empty_state_percent": {"the rest": 100}}, "ground_state": {"method": "r²SCAN", "program": "our DFT code", "energy_above_hull_meV_per_atom": 0, "magnetic_order": "none"}, "notes_on_the_results": {"notes": ["The rest of the states lies in shells that aren't named, such as most elements' outer s, or in no orbital, as between the atoms. At the conduction-band bottom it is so large that the named shells are a poor description. Most metals' empty p shells aren't projected on, so their neighbours' counts and shares take in part of that weight."]}, "run_times": {"this_property": ["Our DFT code, r²SCAN single point with density of states (36 atoms, 192 k-points, 867-point k-mesh for the density of states): 4.2 min on 16 vCPUs (AMD EPYC)."]}}